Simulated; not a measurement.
{"formula": "PdP2", "space_group": "C2/c", "property": "dielectric response", "method": {"name": "r²SCAN perturbation theory, at 0 K", "program": "dft", "known_error": "In our tests against measurements, in r²SCAN, electronic permittivities over 5, in transition metals' compounds, were typically 16% too high (12 crystals), and static ones under 20 in those compounds were 13% off (10, mostly measured at room temperature)."}, "notes": ["In our tests on crystals that have gaps under 1.5 eV and no Pb or Bi, the electronic permittivity was up to 40% off.", "The indices and the reflectance, at normal incidence, hold well below the gap and above the vibrations, and the polarisability is by Clausius and Mossotti's relation. A single permittivity is a mean over directions, and the single index and the reflectance follow from the mean electronic permittivity. The principal indices are listed lowest first, and the birefringence is their spread.", "Tensors have x along a and y in the plane of a and b, and a Born tensor is that of the atom at its site's listed position, with a row for each direction of the field.", "The listed frequencies are harmonic, at Γ and transverse, with each degenerate set given once. Stability away from Γ wasn't calculated."], "structure": {"cell": {"a": 6.895, "b": 5.864, "c": 5.887, "beta": 121.67}, "sites": [["Pd", "4c", 0.25, 0.25, 0], ["P", "8f", 0.1862, 0.1241, 0.334]], "relaxed_in": "r²SCAN", "starting_structure": "a calculated one from the Materials Project"}, "values": {"static_permittivity": 19.8, "electronic_permittivity": 18.5, "ionic_permittivity": 1.34, "refractive_index": 4.3, "principal_refractive_indices": [4.138, 4.325, 4.429], "birefringence": 0.291, "reflectance_below_the_gap": 0.388, "electronic_polarisability_Å3_per_formula_unit": 10.3, "static_permittivity_tensor": [[19.9, 0, -0.7], [0, 20.8, 0], [-0.7, 0, 18.7]], "electronic_permittivity_tensor": [[19.6, 0, -0.1], [0, 18.7, 0], [-0.1, 0, 17.1]], "born_charges_e": [{"site": "Pd", "mean": -1.44, "tensor": [[-0.79, -0.06, 0.6], [0.29, -1.97, 0.47], [0.98, -0.2, -1.56]]}, {"site": "P", "mean": 0.72, "tensor": [[0.4, -0.14, -0.3], [-0.11, 0.99, 0.66], [-0.49, 0.78, 0.78]]}], "infrared_active_frequencies_cm-1": [121, 157, 185, 208, 290, 293, 344, 357, 436], "permittivity_that_each_adds": [0.25, 0.02, 0.03, 0.1, 0.46, 0.4, 0.05, 0.03, 0.0], "other_optical_frequencies_cm-1": [225, 363, 432, 441, 460, 462], "highest_polar_longitudinal_frequency_cm-1": 436}, "ground_state": {"method": "r²SCAN", "program": "dft", "energy_above_hull_meV_per_atom": 0, "magnetic_order": "none"}, "notes_on_the_results": {"notes": ["Of the 1.34 that the ions add to the mean permittivity, 0.46 comes from the vibration at 290 cm⁻¹ (kinetic energy 76% P and 24% Pd), 0.40 from that at 293 cm⁻¹ (76% P and 24% Pd) and 0.25 from that at 121 cm⁻¹ (98% Pd). The polar vibrations' mean frequency, weighted by what each adds and taken over inverse squares, is 205 cm⁻¹.", "The lowest optical vibration's kinetic energy is 98% Pd, and the highest one's 100% P.", "The structure's symmetry forbids piezoelectricity.", "The remaining notes are on the crystal's structure and ground state.", "At its size, the gap in r²SCAN is typically 20 to 40% too narrow, by our tests, and can be under half the real one."]}, "run_times": {"this_property": ["r²SCAN DFPT Γ-point phonons, permittivity and Born charges with their ground state (6 atoms, 216 k-points, 1,680-point k-mesh for the field's response in a reduced basis): 3.1 min on 16 vCPUs (AMD EPYC)."]}}